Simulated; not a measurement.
{"formula": "C8HCsN4O2", "space_group": "P-1", "property": "Bader charges", "method": {"name": "r²SCAN+rVV10, with Bader's analysis of the density", "program": "our DFT code", "known_error": "In our tests on over 100 crystals, our DFT code's and VASP's mean charges of an element differed by 0.01 e in the median, and by about 0.3 e at most, in perchlorates, where our DFT code's match a calculation with all the electrons."}, "notes": ["Sites are numbered by element in the order of the structure's list, and are given only where an element's atoms differ by 0.05 e or more.", "A Bader charge is not an oxidation state: in a salt it's usually smaller, and in an alloy it also counts how the atoms share the space.", "Our own script averages the atoms' charges, and gives any maximum of the density on a bond between two like atoms of a non-metal or metalloid to those atoms.", "The remaining notes are on the crystal's structure and ground state.", "The gap in r²SCAN+rVV10 is typically 20 to 30% too narrow, by our tests."], "values": {"mean_charges_e": {"Cs": 0.93, "C": 0.77, "O": -1.22, "N": -1.3, "H": 0.54}, "charges_of_unlike_sites_e": {"C1": 0.94, "C2": 1.46, "C3": 1.56, "C4": 0.96, "C5": 0.23, "C6": 0.92, "C7": 0.12, "C8": 0.01, "N1": -1.28, "N2": -1.35, "N3": -1.29, "N4": -1.3}, "mean_basin_volumes_Å3": {"Cs": 37.0, "C": 8.3, "O": 18.2, "N": 19.8, "H": 2.3}}, "structure": {"cell": {"a": 5.764, "b": 9.14, "c": 9.447, "alpha": 111.22, "beta": 89.5, "gamma": 101.67}, "sites": [["Cs", "2i", 0.1181, 0.2827, 0.0066], ["C", "2i", 0.2065, 0.3638, 0.456], ["C", "2i", 0.2571, 0.9293, 0.5864], ["C", "2i", 0.2931, 0.7377, 0.3568], ["C", "2i", 0.3514, 0.4683, 0.719], ["C", "2i", 0.3652, 0.3637, 0.5685], ["C", "2i", 0.4191, 0.0887, 0.2519], ["C", "2i", 0.446, 0.8552, 0.6095], ["C", "2i", 0.4753, 0.7378, 0.4712], ["O", "2i", 0.1843, 0.0422, 0.678], ["O", "2i", 0.2601, 0.6543, 0.2225], ["N", "2i", 0.0792, 0.3617, 0.3605], ["N", "2i", 0.171, 0.8529, 0.435], ["N", "2i", 0.3044, 0.0368, 0.1374], ["N", "2i", 0.3302, 0.5544, 0.8413], ["H", "2i", 0.0409, 0.8867, 0.3871]], "relaxed_in": "r²SCAN+rVV10", "starting_structure": "a measured one from the Crystallography Open Database"}, "ground_state": {"method": "r²SCAN+rVV10", "program": "our DFT code", "energy_above_hull_meV_per_atom": 283, "magnetic_order": "none"}, "notes_on_the_results": {"notes": ["The basins leave out 2% of the cell, where the density is under 0.001 electrons per bohr³."]}, "run_times": {"this_property": ["Our DFT code, r²SCAN+rVV10 single point with Bader charges (32 atoms, 96 k-points): 28 s on 16 vCPUs (AMD EPYC)."]}}